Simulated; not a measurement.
{"formula": "BaAg2CuV2O8", "space_group": "P-1", "property": "refractive index and optical absorption", "method": {"name": "r²SCAN by independent particles, moved to HSE06's gap, without excitons, local fields, phonons or spin–orbit coupling", "program": "dft", "known_error": "We have no test on magnets, and in our tests on 54 other crystals with direct gaps over 1.2 eV, it missed the refractive index measured below the gap by 3% on average."}, "notes": ["The onsets share the error of HSE06's gap. In our tests on nine magnetic oxides of copper, HSE06's gap was always wider than the measured one, by 1.4 eV on average.", "The remaining notes are on the crystal's structure and ground state.", "r²SCAN binds monovalent Cu in oxides too weakly against divalent Cu and the metal, by about 0.1 eV for each Cu atom in our test against measurement. So it makes Cu₂O unstable against CuO and Cu, though the real one is stable.", "r²SCAN can choose the wrong magnetic order, or give one to a crystal that really has none."], "caution": "Some of these results are doubtful; see the notes after them.", "structure": {"cell": {"a": 5.396, "b": 5.629, "c": 14.25, "alpha": 95.94, "beta": 90.85, "gamma": 117.09}, "sites": [["Ag", "2i", 0.2887, 0.5939, 0.0906], ["Ag", "2i", 0.3328, 0.6789, 0.5906], ["Ba", "2i", 0.0527, 0.0715, 0.7521], ["Cu", "1a", 0, 0, 0], ["Cu", "1b", 0, 0, 0.5], ["V", "2i", 0.3344, 0.6741, 0.3723], ["V", "2i", 0.3713, 0.7428, 0.875], ["O", "2i", 0.0746, 0.7512, 0.4153], ["O", "2i", 0.1831, 0.4551, 0.9242], ["O", "2i", 0.2586, 0.3542, 0.3902], ["O", "2i", 0.2811, 0.992, 0.9171], ["O", "2i", 0.2692, 0.1498, 0.1071], ["O", "2i", 0.2848, 0.6697, 0.7583], ["O", "2i", 0.3344, 0.0931, 0.5786], ["O", "2i", 0.3484, 0.7085, 0.2558]], "relaxed_in": "r²SCAN", "starting_structure": "a calculated one from the Materials Project"}, "values": {"refractive_index_at_long_wavelengths": 2.09, "electronic_permittivity": 4.38, "refractive_index_at_589_nm": 2.16, "refractive_index_at_589_nm_by_polarisation": {"nearly perpendicular to the ac plane": 2.12, "at 17° from a": 2.16, "at 18° from c": 2.18}, "birefringence_at_long_wavelengths": 0.057, "birefringence_at_589_nm": 0.065, "abbe_number": 22, "onset_of_direct_absorption_at_1_per_μm_eV": 3.12, "onset_above_band_gap_eV": 0.01, "onset_of_direct_absorption_at_10_per_μm_eV": 5.02, "direct_absorption_at_589_nm_per_μm": 0, "efficiency_of_an_ideal_solar_cell_0.5_μm_thick_by_direct_absorption_percent": 2.9}, "ground_state": {"method": "r²SCAN", "program": "dft", "energy_above_hull_meV_per_atom": 13, "magnetic_order": "antiferromagnetic"}, "notes_on_the_results": {"notes": ["Every transition is moved up by 1.96 eV, which makes the least direct gap 3.12 eV, as in HSE06. That is also its band gap, to within 0.02 eV.", "The transition across r²SCAN's least direct gap is forbidden or nearly so: its Kane energy 2|p|²/m is under 0.01 eV. No transition at that point up to 3.0 eV higher has a mean Kane energy of 1 eV.", "Some polarisation reaches 1 per μm at 3.12 eV, and at 3.43 eV all of them do, a spread of 0.31 eV. The first polarisation lies nearly perpendicular to the ab plane and the last at 44° from c, 33° apart.", "Up to 10 eV, the mean ε₂, smoothed, has peaks of 0.66 at 4.1 eV and 5.2 at 7.7 eV.", "Sunlight (AM1.5G) offers 1.3 mA/cm² above the band gap of 3.11 eV, of which a film 500 nm thick on a mirror, with no reflection at its front, absorbs 1.1. With only the radiative loss of a perfect absorber with that gap, a film's efficiency would be 2.9%. That is as uncertain as the absorption near the edge.", "The shift exceeds the gap that it corrects, so the strength of the absorption near the edge is uncertain. Where that absorption is strong, the index is uncertain too, even at long wavelengths. In a magnet one shift for all transitions is crude, and those within an ion's own shell, which colour many such crystals, are missing.", "The remaining notes are on the crystal's structure and ground state.", "Without a U, the gap in r²SCAN of a compound with moments on an open d shell can be several times too narrow."]}, "run_times": {"this_property": ["HSE06 single point with band energies (56 atoms, 8 k-points, bands at 4 k-points, spin-polarised): 2.9 min on 32 vCPUs (AMD EPYC).", "r²SCAN single point with independent-particle optics, 2 runs (56 atoms, 64 k-points, spin-polarised): 6.6 min (1 k-point for the optics, 131 empty bands) and 83 min (224 empty bands) on 16 vCPUs (AMD EPYC).", "Together these used 25 vCPU-hours."]}}